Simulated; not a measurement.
{"molecule": "SnH3(iPr)", "what": "The cross section and rate for the ionisation of trihydrido(isopropyl)tin by electrons, with its polarisability, in the gas", "formula": "C3H10Sn", "ligands": {"iPr": "isopropyl"}, "about": "Each species is calculated as one molecule in vacuum, in its lowest form found. Molecules are chosen to fill series, and some have never been made.", "series": ["The ions of MH3(iPr), in the gas", "The ions of Sn(iPr)X3, in the gas", "The ions of SnH3X, in the gas", "The ions of SnHₙ(iPr), in the gas"], "method": {"structure": "The lowest form found of the neutral, a singlet, from starts that the learned potential OrbMol-v2 proposed. It was relaxed in ωB97X-D3(BJ), in PySCF.", "cross_section": "The binary-encounter-Bethe (BEB) model of Kim and Rudd (Phys. Rev. A 50, 3954), a formula with no fitted constant, on the binding and kinetic energies of Hartree–Fock orbitals from PySCF 2.15.1. Those are in def2-TZVP. The level with the largest share (96%) of the orbital that ωB97X-D3(BJ)'s ion lacks is moved to ωB97M-V's vertical ionisation energy, as is any that lies above that, and the others keep Hartree–Fock's energies, which are often too deep. The rates depend strongly on those levels, so they're rougher than the peak. It's the total over all the ions that a collision gives, but leaves out excitation followed by autoionisation. Orbitals of like energies are listed together. Atoms beyond Ne have that basis uncontracted, and SBKJC core potentials, after Huo and Kim (Chem. Phys. Lett. 319, 576). Ionisation from those cores is left out.", "on_G₀W₀'s_levels": "The same sum, on ωB97X-D3(BJ)'s orbitals in that basis, with their binding energies from PySCF's G₀W₀ (density-fitted, by analytic continuation), and with no level moved. Each estimates a band of the photoelectron spectrum, without spin–orbit coupling, though beyond about 20 eV a real band often breaks up into satellites. Levels that DFT puts deeper than 40 eV only keep DFT's energies, and are marked so. A level's make-up is Löwdin's, in the free atoms' orbitals.", "dipole_and_polarisability": "ωB97M-V without its VV10 term, in PySCF, with all electrons in x2c-TZVPPall and diffuse functions. The polarisability is the electronic part alone, from the dipole in small static fields."}, "checks_against_measurements": ["On 13 measured peak cross sections of main-group molecules (etchants, CO2 and halides of Si, Ga, Ge and Sn), BEB on Hartree–Fock's levels is off by a mean of 1.54 Å² (20.6%), and it misses the limits that were set beforehand (20% in values, 50% in their differences, and 85% of those with the right sign). Its mean signed error is -9.8%, and its largest is 3.71 Å². Its differences between related molecules are 38% off, and 10 of the 11 that are clearly not zero have the right sign. On those 13, BEB on G₀W₀'s levels is off by 22.7%, and misses the limits too. On 7 more (alcohols, oxides of nitrogen and C2H2), which are too few to judge, the two are off by 12.5% and 20.6%, or 16.1% and 19.5% with a rough value for SiMe4.", "The rates, and the cross sections away from the peak, aren't checked.", "On 240 measured photoelectron bands up to 20 eV, of 50 small closed-shell molecules with no metal (matched in order), G₀W₀ is off by a mean of 0.24 eV (1.6%) and at most 1.0 eV, which passes the limit of 3% that was set beforehand. On 58 measured first bands of closed shells, many with heavy atoms, G₀W₀ is off by a mean of 0.15 eV (1.3%) and at most 0.5 eV, which passes the limit of 3% that was set beforehand. Radicals' aren't checked.", "On 16 measured polarisabilities (of hydrides, halides, three metallocenes and OsO4), ωB97M-V is off by a mean of 0.31 Å³ (3.6%), which passes the limit of 6% that was set beforehand, as do its trends. It had no case like this one, so this counts as unchecked."], "vertical_ionisation_energy_eV": {"ωB97M-V": 9.5, "PBE0-D3(BJ)": 9.34, "r²SCAN-D4": 9.22, "B2GP-PLYP-D3(BJ)": 9.5, "CCSD(T)": 9.61}, "Hartree–Fock_orbitals_[binding_eV,kinetic_eV,electrons]": [[10.2, 25.3, 2, "moved to the ionisation energy"], [11.9, 13.3, 4], [13.1, 29.1, 2], [13.2, 33.2, 2], [14.6, 26.6, 2], [15.2, 27.4, 2], [15.7, 21.5, 2], [16.7, 24.6, 2], [18.1, 13.1, 2], [21.5, 31.5, 2], [25.3, 34.8, 2], [28.7, 34.0, 2], [305.5, 435.9, 6]], "BEB_cross_section_Å²": {"10 eV": 0.0841, "12 eV": 0.458, "15 eV": 1.97, "20 eV": 5.16, "30 eV": 9.6, "50 eV": 12.8, "70 eV": 13.2, "100 eV": 12.6, "200 eV": 9.62, "500 eV": 5.48, "1000 eV": 3.28}, "its_peak": {"eV": 67, "Å²": 13.3}, "BEB_rate_coefficient_for_Maxwellian_electrons_m³_per_s": {"kT = 2 eV": {"value": 3.3e-16, "with_the_methods'_highest_and_lowest_ionisation_energies": [3.1e-16, 3.6e-16]}, "kT = 3 eV": {"value": 2.7e-15, "with_the_methods'_highest_and_lowest_ionisation_energies": [2.7e-15, 2.9e-15]}, "kT = 5 eV": {"value": 1.8e-14, "with_the_methods'_highest_and_lowest_ionisation_energies": [1.8e-14, 1.9e-14]}, "kT = 10 eV": {"value": 9.6e-14, "with_the_methods'_highest_and_lowest_ionisation_energies": [9.5e-14, 9.7e-14]}}, "on_G₀W₀'s_levels": {"G₀W₀_levels_[binding_eV,kinetic_eV,electrons,make-up]": [[9.8, 25.9, 2, "52% C 2p, 25% H 1s"], [11.5, 14.0, 4, "62% H 1s, 32% Sn 5p"], [12.4, 29.1, 2, "55% C 2p, 40% H 1s"], [12.4, 33.6, 2, "72% C 2p, 25% H 1s"], [13.8, 27.2, 2, "59% C 2p, 38% H 1s"], [14.3, 28.0, 2, "69% C 2p, 27% H 1s"], [14.8, 22.4, 2, "51% C 2p, 35% H 1s"], [15.6, 25.1, 2, "66% C 2p, 27% H 1s"], [16.8, 13.9, 2, "35% Sn 5s, 35% H 1s"], [19.3, 30.9, 2, "31% H 1s, 31% C 2s"], [22.4, 35.7, 2, "49% C 2s, 34% H 1s"], [24.8, 34.7, 2, "63% C 2s, 23% H 1s"], [279.5, 435.5, 6, "99% C 1s", "DFT's"]], "BEB_cross_section_Å²": {"10 eV": 0.0267, "12 eV": 0.484, "15 eV": 2.29, "20 eV": 5.89, "30 eV": 10.7, "50 eV": 14.0, "70 eV": 14.4, "100 eV": 13.6, "200 eV": 10.3, "500 eV": 5.85, "1000 eV": 3.49}, "its_peak": {"eV": 65, "Å²": 14.4}, "BEB_rate_coefficient_for_Maxwellian_electrons_m³_per_s": {"kT = 2 eV": 3.5e-16, "kT = 3 eV": 3.1e-15, "kT = 5 eV": 2.1e-14, "kT = 10 eV": 1.1e-13}, "agreement": "Its first level, at 9.82 eV, is 3% above ωB97M-V's vertical ionisation energy without its spin–orbit shift. Its peak is 9% above that on Hartree–Fock's levels, and its rate at kT = 3 eV is 11% above theirs."}, "in_ωB97M-V": {"dipole_moment_D": 0.96, "mean_polarisability_Å³": 12.1}, "atoms_in_ωB97X-D3(BJ)_Å": "Sn 0.000 0.000 0.000; H -1.098 0.958 -0.891; H 0.055 0.575 1.609; H 1.555 0.148 -0.692; C -2.037 -2.166 0.608; C -0.627 -2.048 0.024; C 0.384 -2.905 0.789; H -2.069 -1.809 1.652; H -2.379 -3.216 0.612; H -2.773 -1.579 0.034; H -0.649 -2.376 -1.029; H 0.080 -3.967 0.796; H 0.467 -2.583 1.842; H 1.392 -2.851 0.346", "run_times": ["ωB97X-D3(BJ) relaxations of a neutral species, with its vibrations, and its single points in four functionals and with spin–orbit coupling, and its ions at that structure, its Hartree–Fock orbitals and its dipole in small fields, in PySCF (14 atoms): 423 s on 4 vCPUs (AMD EPYC).", "ωB97X-D3(BJ) single points of a neutral and its cation, with the neutral's Hartree–Fock orbitals and G0W0 levels, in PySCF (14 atoms): 54 s on 4 vCPUs (Intel Xeon)."]}